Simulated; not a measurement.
{"formula": "SrSnOTe", "space_group": "Pnma", "property": "band gap", "method": {"name": "HSE06, without phonons or spin–orbit coupling, but for the values that name the coupling", "program": "dft", "known_error": "In our tests on 150 semiconductors to which it gave 1 to 4 eV, HSE06 missed the measured gap by 0.3 eV on average, and was up to about 1 eV too narrow in ionic ones."}, "notes": ["HSE06's band edges were sought on its k-mesh, at points where the ground state's bands lie at or near their edges, and where its own levels pointed to a narrower gap. So a place that symmetry doesn't fix is usually taken from those bands, and is only rough.", "The change that spin–orbit coupling makes to the gap is from HSE06 made self-consistent with it.", "In our tests on 16 gaps under 4 eV, HSE06 with the coupling was 0.2 eV narrower than measured on average, and it can be 1 eV narrower in an ionic crystal.", "Coordinates of k are in the reciprocal axes of the conventional cell."], "caution": "The crystal's structure or ground state is in some doubt; see the notes after the results.", "structure": {"cell": {"a": 8.511, "b": 4.299, "c": 11.291}, "sites": [["Sr", "4c", 0.1631, 0.25, 0.0574], ["Sn", "4c", 0.0646, 0.25, 0.7301], ["O", "4c", 0.4727, 0.25, 0.6046], ["Te", "4c", 0.1603, 0.25, 0.3573]], "relaxed_in": "r²SCAN+rVV10", "starting_structure": "a calculated one from the Open Quantum Materials Database"}, "values": {"band_gap_eV": 1.55, "gap_type": "indirect", "valence_top_at": "Γ", "conduction_bottom_at": "near k = (0, 0.45, 0.01)", "least_direct_gap_eV": 1.63, "least_direct_gap_at": "Γ", "band_gap_with_spin_orbit_eV": 1.49, "least_direct_gap_with_spin_orbit_eV": 1.56}, "ground_state": {"method": "r²SCAN+rVV10", "program": "dft", "energy_above_hull_meV_per_atom": 57, "band_gap_eV": 1.29, "band_gap_with_spin_orbit_eV": 1.24, "magnetic_order": "none"}, "notes_on_the_results": {"notes": ["The remaining notes are on the crystal's structure and ground state.", "The crystal's relaxation moved far from the starting structure."]}, "run_times": {"this_property": ["HSE06 single point with band energies (16 atoms, 48 k-points, bands at 1 k-point): 34 s on 32 vCPUs (AMD EPYC).", "HSE06 single point with band energies (16 atoms, 8 k-points, bands at 1 k-point): 20 s on 16 vCPUs (AMD EPYC).", "HSE06+SOC single point with band energies (16 atoms, 8 k-points, bands at 1 k-point): 84 s on 32 vCPUs (AMD EPYC).", "Together these used 68 vCPU-minutes."]}}